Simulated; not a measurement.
{"formula": "Li2HgNiF6", "space_group": "P2_1/c", "property": "magnetic ground state among collinear orders", "method": {"name": "r²SCAN+U (U = 2.4 eV on Ni)", "program": "dft", "known_error": "On oxides and halides with a U in our tests, it told rightly whether a magnet has a net moment or is an antiferromagnet in 158 of 184, missed measured ordered moments by 0.3 μB on average, and gave an order to 10 of 11 that really have none. Its competing phases and elements may have used any of our builds. Put on one zero, their energies agreed within 0.13 meV per atom in nine of ten, but about one magnetic run in fifty ended in another state."}, "notes": ["The moments are spins alone, and a site's is that within a sphere whose radius is about 0.4 of its atom's shortest bond.", "The values with spin–orbit coupling rest on a further run, with no atom moved and the spins started along c. All the others leave it out.", "In our tests on five chlorides and bromides, the gap in r²SCAN with a U was up to 1.5 eV too narrow. We have tested no fluoride, whose gap may be several eV too narrow."], "caution": "Some of these results are doubtful; see the notes after them.", "values": {"magnetic_order": "antiferromagnetic", "kind_of_order_is_decided_in_this_method": false, "net_moment_μB_per_formula_unit": 0.0, "site_moments_μB": {"Ni": [1.74, -1.74]}, "with_spin_orbit": {"sizes_of_spin_moments_μB": {"Ni": 1.74}}, "without_it_on_the_same_k_points": {"sizes_of_spin_moments_μB": {"Ni": 1.74}}, "list_of_orders": [{"order": "the ground state's order (spins opposed in all of the Ni–Ni pairs at 5.30 Å, all at 5.32 Å and half at 5.47 Å)", "energy_meV_per_magnetic_atom": -0.3}, {"order": "spins opposed in none of the Ni–Ni pairs at 5.30 Å, all at 5.32 Å and half at 5.47 Å", "energy_meV_per_magnetic_atom": -0.2}, {"order": "spins opposed in none of the Ni–Ni pairs at 5.30 Å, none at 5.32 Å and all at 5.47 Å", "energy_meV_per_magnetic_atom": -0.1}, {"order": "spins opposed in none of the Ni–Ni pairs at 5.30 Å, none at 5.32 Å and half at 5.47 Å", "energy_meV_per_magnetic_atom": 0.0}, {"order": "parallel spins", "energy_meV_per_magnetic_atom": 0}]}, "structure": {"cell": {"a": 5.305, "b": 5.323, "c": 9.562, "beta": 122.85}, "sites": [["Li", "4e", 0.2079, 0.0128, 0.7379], ["Hg", "2a", 0, 0, 0], ["Ni", "2d", 0.5, 0, 0.5], ["F", "4e", 0.139, 0.1411, 0.2821], ["F", "4e", 0.2318, 0.644, 0.0636], ["F", "4e", 0.476, 0.1825, 0.1017]], "relaxed_in": "r²SCAN+U (U = 2.4 eV on Ni)", "starting_structure": "a calculated one from the Alexandria database"}, "ground_state": {"method": "r²SCAN+U", "program": "dft", "energy_above_hull_meV_per_atom": 53}, "notes_on_the_results": {"notes": ["By their coarse meshes of k-points, the list's energies can be several meV off.", "The lowest orders that were compared lie within 1 meV per magnetic atom of each other, so in this method the crystal would order only below about 10 K, if at all, unless other pairs of spins couple more strongly.", "The magnetic order is undecided, since the lowest states are too close to rank with confidence. One of them has a net moment of 2.0 μB per formula unit, and the values are for another. Spins are opposed in all of the Ni–Ni pairs at 5.30 Å and in all at 5.32 Å. The spins form alternating (1 1 −1) layers, 3.8 Å apart.", "This is the lowest state found from nine collinear starts. The list's distances and energies, per Ni, are from rougher runs with fewer k-points, on the structure relaxed from parallel spins. With the full k-points, and relaxed only where that promised a gain, this state lies 0.3 meV per Ni below parallel spins. Relaxing this order promised next to no gain, so its structure is the one to which the parallel start relaxed. The gap depends on the order: in r²SCAN+U and on the same k-points, another state, with a net moment of 2.0 μB per formula unit, has a gap that is 0.11 eV narrower. The list leaves out further states, from 0.0 up."]}}